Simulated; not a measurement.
{"formula": "KNdPdO3", "space_group": "C2/m", "property": "lattice thermal conductivity", "of": {"temperature_K": 300}, "method": {"name": "the phonons' Boltzmann equation with three-phonon, four-phonon and isotope scattering, and wave-like tunnelling between branches, on forces from r²SCAN", "program": "Our DFT code, phono3py 4.13 and FourPhonon 1.3, with our own scripts for the force constants", "known_error": "In our test of r²SCAN near 300 K on 44 crystals that are bonded in three dimensions, it lay typically 13% above single crystals' measured values and 50% above polycrystals', and one in ten was off by a factor of 2."}, "notes": ["The conductivity is a mean over directions, for the perfect lattice as it is at 0 K, whether or not that survives to this temperature.", "The force constants were fitted to the forces in 118 randomly displaced supercells, with Born charges found by perturbation theory in our DFT code with r²SCAN.", "The strongest bonds set the cubic forces' share, which says little of a loosely held atom.", "The carriers' medians are weighted by the heat that each mode carries, and that of the free path needn't be the product of the other two. These medians follow whichever modes still carry the heat, so more scattering can raise them.", "The carriers' speed along a direction is only its part that way, and the figures that name no direction are of the mean.", "Branches are counted from the lowest at each wavevector.", "The phonons' mesh has 910 wavevectors, and a listed mode's share of the heat is that of all its equivalent wavevectors together. The modes nearest Γ also stand for the longer waves that the mesh misses, so their shares, and those of the lowest frequencies, depend on the mesh.", "Tunnelling between branches is in the conductivity, and is left out of the shares of the heat and of the medians.", "The 4f levels of Nd, which scatter phonons and hold heat in a real crystal, are left out.", "Wavevectors q are in the reciprocal axes of the conventional cell.", "Our tests of these vibrations against measurement had no crystal with a partly filled 4f shell in the core.", "The remaining notes are on the crystal's structure and ground state.", "Nd is calculated as trivalent, with its 4f electrons held in the core, so their moment and levels are left out. Its PAW file is pslibrary's, regenerated with an added f projector that was set by agreement with VASP."], "caution": "The crystal's structure or ground state is in some doubt; see the notes after the results.", "values": {"conductivity_W_per_m_K": 4.2, "conductivity_by_axis_W_per_m_K": {"a": 5.7, "b": 5.5, "c": 1.7}, "principal_conductivities_W_per_m_K": [1.5, 5.5, 5.7], "isotopically_pure_conductivity_W_per_m_K": 4.3, "conductivity_in_100_nm_grains_W_per_m_K": 2.8, "conductivity_by_axis_within_one_100_nm_grain_W_per_m_K": {"a": 3.5, "b": 4.0, "c": 1.2}, "frequency_below_which_heat_is_carried_in_100_nm_grains_cm-1": {"50%": 70, "90%": 312}, "percent_of_heat_by_the_lowest_three_branches_in_100_nm_grains": 62, "lattice_thermal_diffusivity_mm2_per_s": 1.9, "isochoric_heat_capacity_MJ_per_m3_K": 2.25, "heat_carriers": {"median_free_path_nm": 35, "median_speed_km_per_s": 3.0, "median_lifetime_ps": 11, "percent_of_heat_capacity_that_carries_half_the_heat": 0.62}, "heat_carriers_along_the_best_direction": {"median_speed_km_per_s": 2.7, "median_lifetime_ps": 14, "percent_of_heat_capacity_that_carries_half_the_heat": 0.24}, "heat_carriers_along_the_worst_direction": {"median_speed_km_per_s": 1.7, "median_lifetime_ps": 14, "percent_of_heat_capacity_that_carries_half_the_heat": 0.23}, "frequency_below_which_heat_is_carried_cm-1": {"50%": 53, "90%": 196}, "percent_of_heat_by_frequency_cm-1": {"0 to 100": 77, "100 to 200": 13, "200 to 300": 3, "300 to 400": 1, "400 to 500": 1, "500 to 600": 1, "over 600": 4}, "percent_of_heat_by_branch": {"1": 14, "2": 30, "3": 31, "4": 2, "5": 2, "6": 1, "7 to 36": 21}, "modes_that_carry_the_most_heat": [{"branch": 2, "at": "q = (1/5, 0, 0)", "equivalent_wavevectors": 2, "frequency_cm-1": 17, "speed_km_per_s": 3.2, "lifetime_ps": 340, "percent_of_heat": 6.3}, {"branch": 3, "at": "q = (1/5, 1/13, 0)", "equivalent_wavevectors": 4, "frequency_cm-1": 50, "speed_km_per_s": 5.8, "lifetime_ps": 30, "percent_of_heat": 4.0}, {"branch": 3, "at": "q = (0, 1/13, 0)", "equivalent_wavevectors": 2, "frequency_cm-1": 42, "speed_km_per_s": 6.2, "lifetime_ps": 27, "percent_of_heat": 2.5}, {"branch": 2, "at": "q = (0, 1/13, 0)", "equivalent_wavevectors": 2, "frequency_cm-1": 20, "speed_km_per_s": 3.1, "lifetime_ps": 95, "percent_of_heat": 2.3}, {"branch": 3, "at": "q = (1/5, 0, 0)", "equivalent_wavevectors": 2, "frequency_cm-1": 32, "speed_km_per_s": 6.0, "lifetime_ps": 36, "percent_of_heat": 2.3}, {"branch": 3, "at": "q = (1/5, 1/13, −1/7)", "equivalent_wavevectors": 4, "frequency_cm-1": 50, "speed_km_per_s": 5.5, "lifetime_ps": 17, "percent_of_heat": 2.0}, {"branch": 3, "at": "q = (1/5, 0, −1/7)", "equivalent_wavevectors": 2, "frequency_cm-1": 32, "speed_km_per_s": 5.0, "lifetime_ps": 35, "percent_of_heat": 2.0}, {"branch": 3, "at": "q = (0, 1/13, 1/7)", "equivalent_wavevectors": 4, "frequency_cm-1": 45, "speed_km_per_s": 5.6, "lifetime_ps": 14, "percent_of_heat": 1.8}], "heat_capacity_weighted_anharmonic_linewidth_percent_of_frequency": 3.9, "cubic_forces_at_classical_thermal_displacements_percent_of_harmonic": 18, "four_phonon_percent_of_heat_carrying_phonons_scattering": 9, "tunnelling_percent_of_conductivity": 7}, "structure": {"cell": {"a": 13.262, "b": 3.95, "c": 7.407, "beta": 105.07}, "sites": [["K", "4i", 0.1428, 0, 0.0648], ["Nd", "4i", 0.1495, 0, 0.5794], ["Pd", "4i", 0.4937, 0, 0.7268], ["O", "4i", 0.0063, 0, 0.3051], ["O", "4i", 0.3322, 0, 0.6346], ["O", "4i", 0.348, 0, 0.2188]], "relaxed_in": "r²SCAN", "starting_structure": "a measured one from the Crystallography Open Database"}, "ground_state": {"method": "r²SCAN", "program": "our DFT code", "energy_above_hull_meV_per_atom": 0, "magnetic_order_without_4f_moments": "none"}, "notes_on_the_results": {"notes": ["The direction of the lowest principal value lies 4° from the normal to a and b.", "The conductivity would be 11% higher without four-phonon scattering, and unchanged in the relaxation-time approximation.", "Our own correction for the longest sound waves, which phono3py's mesh samples poorly, gives 12% of the conductivity.", "The grains' walls are taken to scatter every phonon. The conductivity in grains includes 0.29 W/(m K) of tunnelling, which was calculated again with the walls' scattering added to the modes' widths. The values by axis within one grain include tunnelling.", "Tunnelling isn't calculated again for the mean values without four-phonon scattering and with one isotope of each element, but is held at 0.29 W/(m K).", "By the fitted force constants, the lowest optical mode at Γ is 87 cm⁻¹, moving the atoms mostly along b, with 62% of its kinetic energy on Nd, 21% on K and 13% on Pd; and the lowest mode of the waves that double the cell, at q = (0, 0, 1/2), is 35 cm⁻¹, moving the atoms mostly along b, with 55% of its kinetic energy on Nd, 30% on Pd and 13% on O. Under 40 cm⁻¹ the fit can be off by tens of cm⁻¹, and can hide a weak instability. A mode can be low because its atoms are heavy, so these shares needn't show which atom is held most loosely.", "A separate calculation of its harmonic spectrum, by frozen waves, found no imaginary mode at its own wavevectors.", "The remaining notes are on the crystal's structure and ground state.", "In our tests on compounds of Rh, Ir, Pd, Pt or Au with oxygen or a halogen, so narrow a gap in r²SCAN was typically 45 to 65% narrower than HSE06's, which may itself be too wide."]}, "run_times": {"this_property": ["Drawing of randomly displaced supercells: 1 s on 4 vCPUs (AMD EPYC).", "Our DFT code, r²SCAN single point, 98 runs: from 8 s (48 atoms, 2×2×2 k-mesh) to 46 s (60 atoms, 3×3×3 k-mesh) on 16 vCPUs (AMD EPYC), summing to 24 min.", "Our DFT code, r²SCAN single point, 24 runs (36 atoms): from 17 s (2×2×2 k-mesh) to 31 s (12 k-points) on 4 vCPUs (AMD EPYC), summing to 9.9 min.", "Our DFT code, r²SCAN DFPT permittivity and Born charges with their ground state (12 atoms, 128 k-points, 400-point k-mesh for the field's response in a reduced basis, 720-point k-mesh for the sum of the electric susceptibility): 4.8 min on 16 vCPUs (AMD EPYC).", "phono3py and FourPhonon, phonon Boltzmann transport with three-phonon scattering and randomly sampled four-phonon processes, after a fit of force constants to given forces (12 atoms, 910 three-phonon q-points): 7.2 min on 16 vCPUs (AMD EPYC).", "Together these used 10 vCPU-hours."]}}